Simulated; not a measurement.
{"formula": "YAu2Al4", "space_group": "Pnma", "property": "electric field gradients and quadrupole couplings", "method": {"name": "r²SCAN", "program": "dft", "known_error": "These runs use's own PAW data, which differ from the ground state's."}, "notes": ["The gradients are for atoms at rest. Vzz is the tensor's principal value of largest size. A coupling is the size of eQVzz/h, for the isotope's tabulated quadrupole moment Q (Stone, IAEA, INDC(NDS)-0833, 2021). A site's number counts its element's sites in the structure's order.", "Spin–orbit coupling is left out, which can move the gradients at and beside Au. In our tests it moved some heavy elements' by next to nothing, and Bi's in Bi₂Se₃ by over half."], "caution": "Some of these results are doubtful; see the notes after them.", "structure": {"cell": {"a": 17.16, "b": 4.304, "c": 6.889}, "sites": [["Y", "4c", 0.1408, 0.25, 0.0152], ["Au", "4c", 0.2161, 0.25, 0.5385], ["Au", "4c", 0.4642, 0.25, 0.7488], ["Al", "4c", 0.0659, 0.25, 0.4731], ["Al", "4c", 0.3088, 0.25, 0.2357], ["Al", "4c", 0.3163, 0.25, 0.8322], ["Al", "4c", 0.4652, 0.25, 0.3602]], "relaxed_in": "r²SCAN", "starting_structure": "a calculated one from the Alexandria database"}, "values": {"sites": {"Y": {"Vzz_1e21_V_per_m2": 4.98, "asymmetry": 0.24}, "Au1": {"Vzz_1e21_V_per_m2": 8.24, "asymmetry": 0.12, "Vzz_axis": "at 64° to its shortest bond (to Al)", "isotope": "197Au", "quadrupole_coupling_size_MHz": 109, "highest_NQR_line_MHz": 54.6}, "Au2": {"Vzz_1e21_V_per_m2": 6.3, "asymmetry": 0.11, "Vzz_axis": "at 62° to its shortest bond (to Al)", "isotope": "197Au", "quadrupole_coupling_size_MHz": 83.3, "highest_NQR_line_MHz": 41.7}, "Al1": {"Vzz_1e21_V_per_m2": -1.47, "asymmetry": 0.29, "isotope": "27Al", "quadrupole_coupling_size_MHz": 5.22, "highest_NQR_line_MHz": 1.54}, "Al2": {"Vzz_1e21_V_per_m2": 1.79, "asymmetry": 0.45, "isotope": "27Al", "quadrupole_coupling_size_MHz": 6.36, "highest_NQR_line_MHz": 1.84}, "Al3": {"Vzz_1e21_V_per_m2": -1.17, "asymmetry": 0.59, "isotope": "27Al", "quadrupole_coupling_size_MHz": 4.14, "highest_NQR_line_MHz": 1.17}, "Al4": {"Vzz_1e21_V_per_m2": 2.4, "asymmetry": 0.19, "isotope": "27Al", "quadrupole_coupling_size_MHz": 8.52, "highest_NQR_line_MHz": 2.54}}}, "ground_state": {"method": "r²SCAN", "program": "dft", "energy_above_hull_meV_per_atom": 14, "magnetic_order": "none"}, "notes_on_the_results": {"notes": ["At Au1, a coarser mesh of k-points changes the gradient by 6%.", "At Au2, a coarser mesh of k-points changes the gradient by 14%.", "By Löwdin's projections in the DFT code, Au1's d orbitals hold 9.49 electrons, and dxy + dx²−y² − (dxz + dyz)/2 − dz² is −0.01, with z along the axis of Vzz; Au2's d orbitals hold 9.49 electrons, and dxy + dx²−y² − (dxz + dyz)/2 − dz² is −0.01, with z along the axis of Vzz. These counts move charge from anions to cations, so they compare only between sites with like neighbours, and to about 0.03 electron. A positive imbalance makes Vzz more positive, but uneven p orbitals, which aren't counted, often outweigh it.", "The gradient at Au1 and Au2 is less sure than the known error says. Those of linear gold(I) were 11 to 38% too small, and those of square-planar gold(III) up to 1.9 mm/s off, most of all where the measured one is near zero.", "At Y, Al1, Al2, Al3 and Al4, a coarser mesh of k-points may change the gradient by up to a quarter, or by 0.04 × 10²¹ V/m² where it is small."]}, "run_times": {"this_property": ["r²SCAN single point with electric field gradients (28 atoms, 192 k-points): 48 s on 4 vCPUs (Intel Xeon).", "r²SCAN single point with electric field gradients on a coarser k-mesh as a check (28 atoms, 100 k-points): 67 s on 4 vCPUs (Intel Xeon).", "r²SCAN single point (28 atoms, 160 k-points): 44 s on 16 vCPUs (Intel Xeon).", "Together these used 19 vCPU-minutes."]}}